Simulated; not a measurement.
{"formula": "YMgZn11", "space_group": "C2/m", "property": "plasma frequency and Fermi velocity", "method": {"name": "r²SCAN", "program": "The DFT code and BoltzTraP2 26.3.1", "known_error": "In our tests on 28 metals, its plasma frequencies missed the measured ones by 13% in the median and were mostly too high, most of all in the magnets Fe and FeSn, at 1.7 and 2.6 times the measured."}, "notes": ["BoltzTraP2 interpolated the bands from 2191 irreducible k-points. The sums over the Fermi surface are at 300 K, without spin–orbit coupling. The plasma frequency is Drude's, unscreened. All electrons are taken to have one mean free path λ, which isn't calculated. Correlations that make electrons heavier are left out."], "structure": {"cell": {"a": 5.257, "b": 12.352, "c": 6.777, "beta": 112.39}, "sites": [["Y", "2a", 0, 0, 0], ["Mg", "2c", 0, 0, 0.5], ["Zn", "2d", 0, 0.5, 0.5], ["Zn", "4e", 0.25, 0.25, 0], ["Zn", "8j", 0.1014, 0.39, 0.214], ["Zn", "8j", 0.1856, 0.18, 0.3503]], "relaxed_in": "r²SCAN", "starting_structure": "a calculated one from the Alexandria database"}, "values": {"plasma_frequency_eV": 5.43, "rms_fermi_velocity_1e5_m_per_s": 9.72, "resistivity_times_mean_free_path_1e-16_ohm_m2": 17.1, "lowest_plasma_frequency_eV": 4.7, "highest_plasma_frequency_eV": 6.56, "resistivity_times_mean_free_path_along_best_axis_1e-16_ohm_m2": 12.3, "resistivity_times_mean_free_path_along_worst_axis_1e-16_ohm_m2": 21.3}, "ground_state": {"method": "r²SCAN", "program": "dft", "energy_above_hull_meV_per_atom": 60, "magnetic_order": "none"}, "notes_on_the_results": {"notes": ["The plasma frequency is 6.56 eV along a, 4.83 normal to the ab plane and 4.70 along b, with a root mean square of 5.43. On their own k-mesh, these sums have 0.19 states per eV and atom at the Fermi level.", "The resistivity times λ is 12.3 × 10⁻¹⁶ Ω m² along a, 21.3 normal to the ab plane and 21.3 along b, with a harmonic mean of 17.1."]}, "run_times": {"this_property": ["r²SCAN single point with band energies, 7 runs (13 atoms, 240 k-points): from 12 s (bands at 125 k-points) to 66 s (bands at 2,191 k-points) on 16 vCPUs (AMD EPYC), summing to 3.5 min.", "BoltzTraP2, band interpolation and Boltzmann transport, 4 runs (13 atoms, 5 bands): from 13 s (318 irreducible k-points) to 50 s (2,191 irreducible k-points) on 4 vCPUs (AMD EPYC), summing to 98 s.", "Together these used 62 vCPU-minutes."]}}